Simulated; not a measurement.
{"formula": "LaPt2B", "space_group": "P6_222", "property": "phonon-limited electrical resistivity", "method": {"name": "Harmonic phonons and their coupling to the electrons by linear response in PBEsol, with spin–orbit coupling, and then the Boltzmann equation, whose result our own script scales to the converged plasma energy", "program": "dft", "known_error": "In our tests on 16 heavy metals it gave 0.6 to 1.3 times the measured resistivities, and typically 0.85 times."}, "notes": ["The mesh of phonons stands for a supercell 11 Å wide. The electrons' smearing of 0.4 eV, with which the phonons were calculated, can hide a weak charge-density wave. For the sums over the Fermi surface, the phonons and their coupling were interpolated onto a much denser mesh.", "The resistivity that is given without an axis is the inverse of the conductivity's mean over directions, the mean free path is a mean too, and the plasma energy a root mean square.", "In our tests on 19 superconductors, which were without spin–orbit coupling, λ in PBEsol missed the value inferred from experiment by a factor of 1.4 on average.", "It's in PBEsol since we don't run r²SCAN's linear response with spin–orbit coupling."], "caution": "Some of these results are doubtful; see the notes after them.", "structure": {"cell": {"a": 5.553, "c": 7.978}, "sites": [["La", "3c", 0.5, 0, 0], ["Pt", "6i", 0.1544, 0.3088, 0], ["B", "3d", 0.5, 0, 0.5]], "relaxed_in": "r²SCAN", "starting_structure": "a measured one from the Crystallography Open Database"}, "values": {"resistivity_300K_microohm_cm": 61, "resistivity_by_axis_300K_microohm_cm": {"a": 77, "c": 42}, "resistivity_rise_300K_percent_per_K": 0.36, "resistivity_77K_microohm_cm": 12, "resistivity_of_8nm_wire_along_best_of_three_axes_300K_microohm_cm": 59, "current_weighted_mean_free_path_300K_nm": 5.1, "drude_lifetime_300K_fs": 13, "electronic_thermal_conductivity_by_wiedemann_franz_300K_W_per_m_K": 12, "plasma_energy_eV": 2.5, "plasma_energy_by_axis_eV": {"a": 2.2, "c": 3.0}, "root_mean_square_fermi_speed_1e6_m_per_s": 0.37, "states_of_both_spins_at_fermi_level_per_eV_per_atom": 0.31, "electron_phonon_coupling_lambda": 0.34, "transport_electron_phonon_coupling": 0.34, "phonon_energy_below_which_half_of_the_transport_coupling_lies_meV": 10, "phonon_energy_below_which_half_of_the_resistivity_at_77K_lies_meV": 8.7}, "ground_state": {"method": "r²SCAN", "program": "dft", "energy_above_hull_meV_per_atom": 0, "magnetic_order": "none"}, "notes_on_the_results": {"notes": ["The values aren't for the structure given, but for the one to which it relaxes again in PBEsol without spin–orbit coupling, where its volume is 3.1% smaller.", "In μΩ cm, the resistivity is 1207 times the transport coupling, λ_tr, over the square of the plasma energy in eV, times 0.94 for how fully 300 K excites the phonons, and times 1.00 for the rest: the current favours the states that scatter least, and the bands change within kT of the Fermi level. The rise with temperature and the value at 77 K are by Ziman's formula, which at 77 K lay 10 to 80% above the full Boltzmann equation in our tests.", "The wire is a square one along c, the best of three directions at right angles, whose walls scatter every electron diffusely. Wires in other directions may differ: in our two tests on cubic metals, they gave up to 7% more in NiAl, and about twice as much in ReO₃.", "The mean free path isn't scaled to the converged plasma energy, and its convergence with the mesh for the Fermi surface wasn't checked. With an eighth of the points on the mesh for the Fermi surface, the resistivity comes out 2% lower, and changes by up to 2% along single directions, and the wire's differs by 1%. The full mesh's density of states is within 3% of the converged one. The phonons' own mesh wasn't refined."]}, "run_times": {"this_property": ["PBEsol single point, 2 runs (12 atoms): 11 s (48 k-points) and 28 s (567 k-points) on 4 vCPUs (Intel Xeon).", "PBEsol relaxation (12 atoms, 245 k-points, 6 steps): 42 s on 4 vCPUs (Intel Xeon).", "PBEsol+SOC DFPT electron–phonon coupling with its ground state, Boltzmann resistivity and Eliashberg equations (12 atoms, 6×6×6 k-mesh, 2×2×2 q-mesh, 16×16×16 fine k- and q-mesh): 78 min on 60 vCPUs (Intel Xeon).", "Together these used 78 vCPU-hours."]}}